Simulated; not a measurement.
{"formula": "Ba2IrNbO6", "space_group": "Fm-3m", "property": "infrared spectrum", "method": {"name": "r²SCAN, from the harmonic vibrations at Γ and the Born charges", "program": "dft", "known_error": "In our tests of r²SCAN on 200 measured infrared and Raman lines of 41 crystals, half of the frequencies were within 1.6% and nine in ten within 7%, soft ones worst, but no intensity was compared with a measurement."}, "notes": ["By symmetry, the optical modes are A1g + Eg + 2T2g, seen in Raman spectra alone; 4T1u, seen in infrared spectra alone; and T1g + T2u, seen in neither.", "Only a few kinds of bond are examined in naming a mode's motion, so it may also stretch others.", "The lines are at their harmonic, transverse frequencies. Stability away from Γ wasn't calculated. Intensities are areas, averaged over directions and for a mole of the formula as it's written. A relative one has the largest as 100, and is null where symmetry forbids the line. Only the main shares of the kinetic energy are given.", "The values leave out spin–orbit coupling.", "The remaining notes are on the crystal's structure and ground state.", "In our tests on compounds of Rh, Ir, Pd, Pt or Au with oxygen or a halogen, the gap in r²SCAN was typically 30 to 50% narrower than HSE06's, which may itself be too wide.", "With spin–orbit coupling a gap in r²SCAN is usually too narrow, so it needn't be nearer the real one than the gap without."], "structure": {"cell": {"a": 8.113}, "sites": [["Ba", "8c", 0.25, 0.25, 0.25], ["Ir", "4a", 0, 0, 0], ["Nb", "4b", 0.5, 0.5, 0.5], ["O", "24e", 0.2542, 0, 0]], "relaxed_in": "r²SCAN", "starting_structure": "a calculated one from the Alexandria database"}, "values": {"infrared_active_lines": 4, "strongest_line_cm-1": 532, "its_intensity_km_per_mol": 7929, "total_intensity_km_per_mol": 14107, "highest_polar_longitudinal_frequency_cm-1": 701, "lines": [{"frequency_cm-1": 123, "symmetry": "T2g", "relative_intensity": null, "raman_active": true, "kinetic_energy": "Ba 100%"}, {"frequency_cm-1": 128, "symmetry": "T1u", "relative_intensity": 9, "raman_active": false, "kinetic_energy": "Ba 57%, Ir 31%"}, {"frequency_cm-1": 154, "symmetry": "T1g", "relative_intensity": null, "raman_active": false, "kinetic_energy": "O 100%"}, {"frequency_cm-1": 261, "symmetry": "T1u", "relative_intensity": 4, "raman_active": false, "kinetic_energy": "Nb 63%, Ir 31%"}, {"frequency_cm-1": 319, "symmetry": "T2u", "relative_intensity": null, "raman_active": false, "kinetic_energy": "O 100%"}, {"frequency_cm-1": 355, "symmetry": "T1u", "relative_intensity": 64, "raman_active": false, "kinetic_energy": "O 77%, Nb 17%"}, {"frequency_cm-1": 381, "symmetry": "T2g", "relative_intensity": null, "raman_active": true, "kinetic_energy": "O 100%"}, {"frequency_cm-1": 532, "symmetry": "T1u", "relative_intensity": 100, "raman_active": false, "kinetic_energy": "O 96%", "motion": "stretches Ir–O and Nb–O"}, {"frequency_cm-1": 691, "symmetry": "Eg", "relative_intensity": null, "raman_active": true, "kinetic_energy": "O 100%", "motion": "stretches Ir–O and Nb–O"}, {"frequency_cm-1": 772, "symmetry": "A1g", "relative_intensity": null, "raman_active": true, "kinetic_energy": "O 100%", "motion": "stretches Ir–O and Nb–O"}]}, "ground_state": {"method": "r²SCAN", "program": "dft", "energy_above_hull_meV_per_atom": 10, "magnetic_order": "none"}, "notes_on_the_results": {"notes": ["The Born charges, as means over directions and each element's atoms, are 2.91 for Ba, 1.82 for Ir, 8.85 for Nb and −2.75 for O. A line's dipole needn't follow from the mean Born charges, since their principal values run from −5.07 to −1.58 for O. A flat surface's strongest phonon polariton, at which the permittivity is −1, lies at 679 cm⁻¹."]}, "run_times": {"this_property": ["r²SCAN DFPT Γ-point phonons, permittivity and Born charges with their ground state (10 atoms, 5×5×5 k-mesh, further k-points of its own for the field's response): 19 s on 16 vCPUs (AMD EPYC)."]}}